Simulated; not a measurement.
{"formula": "CdZn3Te4", "space_group": "P-43m", "property": "point defect", "of": {"defect": "Zn on Cd's site"}, "method": {"name": "HSE06 supercell at one k-point, with the atoms held where r²SCAN+rVV10 left them after a search in PBEsol, and corrected for its size", "program": "VASP 6.6.1, with our DFT code for the band gap and the permittivities, and pydefect 0.10.1 for the correction", "known_error": "This sort of defect wasn't checked systematically, but donors' levels deeper than 0.1 eV were 0.3 eV from measured ones on average, and anion vacancies' 0.5 eV."}, "notes": ["Charges from +2 to −2 were calculated, in a supercell of 48 atoms whose images lie 10.7 Å apart. There, at one mean-value k-point, away from Γ, VASP relaxed 14 defect structures with PBEsol, and then, with r²SCAN+rVV10, the best at each charge that the defect held. A relaxation stops, often at its first step in the second functional, once it is predicted to gain under 4 meV more in the first or 8 meV in the second, and that gain is counted. One that runs out of steps may have up to 50 meV left. The size correction (after Kumagai and Oba) uses a static permittivity of 10.5.", "An electron that might trap itself beside it wasn't sought. Only the nearest neighbours are listed, so longer bonds may be left out.", "The remaining notes are on the crystal's structure and ground state.", "The gap in r²SCAN+rVV10 is typically 20 to 30% too narrow, by our tests.", "With spin–orbit coupling a gap in r²SCAN+rVV10 is usually too narrow, so it needn't be nearer the real one than the gap without."], "values": {"host_band_gap_eV": 2.04, "stable_charges": [0], "transition_levels": []}, "structure": {"cell": {"a": 6.192}, "sites": [["Cd", "1a", 0, 0, 0], ["Zn", "3c", 0, 0.5, 0.5], ["Te", "4e", 0.2598, 0.2598, 0.2598]], "relaxed_in": "r²SCAN+rVV10", "starting_structure": "an ordered model of a disordered alloy, made by putting other elements into a structure from the Materials Project or the Crystallography Open Database and relaxing it with the learned potential PET-OMat"}, "ground_state": {"method": "r²SCAN+rVV10", "program": "our DFT code", "energy_above_hull_meV_per_atom": 11, "magnetic_order": "none"}, "notes_on_the_results": {"notes": ["VASP then ran HSE06 on one of the defect's structures and on the perfect cell, with the atoms held. Those are the states that were stable in r²SCAN or might become so, and the hybrid hasn't tested any other charge. The valence-band top is the perfect cell's highest level, moved by r²SCAN's step from its k-point to the true top, and the gap of 2.0 eV is HSE06's by our DFT code. These values leave out spin–orbit coupling, which narrows the ground state's gap by 0.27 eV.", "The defect is neutral at every Fermi level, with no level found in the gap. No positive state was found to be stable in the gap. No negative state was found to be stable in the gap.", "Counting from the valence-band top, the study from r²SCAN+rVV10's energies, in the same gap, has no level in the gap.", "At a charge of 0, it has 4 Te at 2.65 Å, where Cd had 4 Te at 2.79 Å."]}, "run_times": {"this_property": ["Our DFT code, r²SCAN single point, 2 runs (8 atoms): 6 s (54 k-points) and 10 s (256 k-points) on 4 vCPUs (AMD EPYC).", "Our DFT code, r²SCAN single point with band energies, 3 runs (8 atoms): from 6 s (5×5×5 k-mesh, bands at 4 k-points) to 10 s (54 k-points, bands at 19 k-points) on 4 vCPUs (AMD EPYC), summing to 25 s.", "Our DFT code, HSE06 single point with band energies (8 atoms, 54 k-points, bands at 1 k-point): 18 s on 16 vCPUs (AMD EPYC).", "Our DFT code, r²SCAN DFPT Γ-point phonons, permittivity and Born charges with their ground state (8 atoms, 54 k-points, 6×6×6 k-mesh for the density and further k-points of its own for the field's response): 75 s on 4 vCPUs (AMD EPYC).", "pydefect, finite-size charge corrections, 13 runs: 2 s each on 4 vCPUs (AMD EPYC), summing to 26 s.", "Its runs, timed or not, include those on the perfect crystal, and the semilocal search for the defect's structures."]}}